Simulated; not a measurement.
{"property": "binding of a point defect to a dislocation", "host": "InP", "host_structure": "zinc-blende", "dislocation": "Lomer edge dislocation", "burgers_vector": "1/2⟨110⟩, 4.18 Å long", "line": "⟨110⟩", "glide_plane": "{001}", "core": "P core", "form": "5/7 ring (rings as seen along the line)", "defect": "C in place of P", "series": ["Substitutes for P, and its vacancy, at the Lomer edge dislocation (P core) in InP, by defect", "C in place of P at the dislocations of InP, by dislocation"], "definition": "The defect's energy in the perfect crystal less that at its best place found at the core, each over the same cell without it, so that a positive value means attraction. The defect is defined by the atoms added and removed, and may take any shape. The main value has the Fermi level at the middle of each method's own gap, and on each side the charge that HSE06 makes stable there, among those found. The cores' own bands keep their filling.", "cell": "A periodic cell of 560 atoms, 16.7 Å long along the line, has two straight dislocations of opposite sign. Each lies 21 Å from the nearest other, and the cell was strained to cancel its mean stress, except along the line. The two cores are chemically unlike, and can carry opposite charges, which shifts each one's electrostatic potential. One dislocation takes the defect.", "method": "Plane-wave PAW DFT in our DFT code, at 0 K, with no vibrations or spin–orbit coupling. Every run has a cutoff of 330 eV (the middle of its fade, and below the program's default for many elements) and Gaussian smearing of 0.01 eV. r²SCAN relaxed the structures, at its own lattice. The values in HSE06 and a dielectric-dependent r²SCAN hybrid (10.3% exact exchange, which is 1/ε∞ in r²SCAN) are single points on those. Each supercell's energy follows our DFT code's search for lower electronic states, magnetic ones included. The reference is a perfect supercell of 576 atoms with the same length along the line. Forces are under 0.02 eV/Å, at the k-point (¼, ¼, ¼). Charged cells have Kumagai and Oba's correction, with r²SCAN's static permittivity (a mean of 12.7), and the two cells are aligned by the potential at the atoms farthest from the cores. A charge counts only where our own test finds its carriers bound to the defect, and not spread through the cell or along a core. A carrier that only a hybrid's own relaxation would trap is missed.", "search": "At the core the learned potential PET-MAD made 55 relaxations, from unlike sites and from random leaps. At each charge of the main search another learned potential relaxed 35 starts. DFT relaxed 13 structures: the lowest of those and some sites picked for their strain or bonding, and at other charges its own lowest and some with a bond opened. The perfect crystal was searched likewise, with 3 in DFT.", "known_errors": "This kind of calculation missed its small check against measurements. In Si, r²SCAN binds neutral O 44% and neutral B 90% more strongly than measured, and neutral Au 53% more weakly, though measurements average over sites. A weaker check of sites, mostly against images of nitride alloys, passed with 9 of 10: in eight cases in GaN, AlN and diamond (four from one experiment) r²SCAN puts the solute on the observed side of the core, as its size alone would, and in GaN it picks the dislocation that gathers more Al, but not the one that gathers more Mg. Binding energies in other hosts, and the charge levels, are unchecked. In 15 repeats, a cell with 1.8 times the atoms changed r²SCAN's binding by 0.025 eV (3%) on average, and by up to 0.08 eV (20%) for a charged dopant in GaAs. In 5, a longer line changed it by 0.016 eV (1%) on average. In 29 random cases, two searches from different seeds, one twice as wide and neither with exchanges of atoms, gave main values within 0.05 eV in 25. For a vacancy and an interstitial in SiC they differed by 0.6 and 0.7 eV (19 and 66%). In 6 cases the energy at some charge differed by over 0.1 eV, so the other charges and the levels are less sure. On 67 bindings in 14 semiconductors, r²SCAN in VASP differed by 0.024 eV (2%) on average, and at most by 0.18 eV (43%), for Cu in InP. That leaves out five in which VASP ended in another spin state, and those in which it gave no value. In 58 tests of r²SCAN, PBEsol and RPBE on small cells, these settings gave forces within 0.5% of those at 600 eV with the default cores.", "doubts": ["A charged defect's binding here includes the electrostatic potential of a charged line, which depends on the distance to the other core, and in a real crystal on its screening.", "Some of these results are doubtful; see the notes after them."], "charge": {"at_the_core": -1, "in_the_perfect_crystal": -1}, "binding_energy_eV": {"r²SCAN": 0.9, "HSE06": 0.97, "dielectric-dependent r²SCAN hybrid": 0.97}, "agreement": "All find attraction. They span 0.07 eV, or 7% of their mean size.", "by_charge": {"+1": {"r²SCAN at the core": "leaves holes in a band", "r²SCAN in the perfect crystal": "leaves holes in a band"}, "0": {"r²SCAN at the core": "changes the other dislocation's bonds, probably by passing carriers to it", "r²SCAN in the perfect crystal": "leaves holes in a band"}, "−1": {"r²SCAN at the core": "4 In at 2.15–2.16 Å, 0.0 μB", "r²SCAN in the perfect crystal": "4 In at 2.22 Å, 0.0 μB", "binding_eV": {"r²SCAN": 0.9, "HSE06": 0.97}}}, "charge_levels": {"about": "Transitions between the charges that count, in eV above the perfect crystal's valence edge, so with no shallow, hydrogen-like ones. HSE06 has only the charges that r²SCAN makes stable, or nearly so, in or near its gap, at the core or in the crystal. The core's are given only within the window in which the clean core stays neutral, as judged by the clean array's bands and by opening a bond to trap two carriers.", "r²SCAN": {"crystal's_gap": 1.03, "in_the_perfect_crystal": "none found", "window": [0.37, 0.61], "at_the_core": "none found", "binding_eV_with_the_Fermi_level_at_the_window's_ends": [0.91, 0.9]}, "HSE06": {"crystal's_gap": 1.36, "in_the_perfect_crystal": "none found", "window": [0.44, 0.91], "at_the_core": "none found", "binding_eV_with_the_Fermi_level_at_the_window's_ends": [0.97, 0.97]}}, "by_place": {"about": "r²SCAN's binding at each unlike place that it relaxed, with the charge −1 there and in the perfect crystal. ", "columns": ["x from the core's middle (Å)", "y", "the clean site's volume (% over the crystal's)", "nearest atoms", "binding (eV)"], "rows": [[0.0, 3.3, -10.0, "4 In at 2.15–2.16 Å", 0.9], [3.8, 3.0, -6.5, "4 In at 2.17–2.20 Å", 0.61], [1.1, 0.3, -3.0, "1 P + 3 In at 1.87–2.26 Å", 0.58], [10.4, -9.3, -0.3, "4 In at 2.21–2.22 Å", 0.04, "between the dislocations"], [2.4, -3.2, 9.9, "4 In at 2.24–2.32 Å", -0.02]]}, "structures_in_r²SCAN": {"about": "Of the main states. Atoms are given in Å from the guest, with z along the line, and at the core y normal to {001}. The crystal's nearest neighbours are 2.56 Å apart. A Löwdin charge depends on its basis, and suits only a comparison of the two places.", "clean_core": {"period_ang": 4.18, "in_8.35_ang_of_line": {"rings_of_3_4_5_or_7_atoms": {"5": 4, "7": 4}, "atoms_without_their_four_usual_neighbours": {"P bonded to 3 In and 1 P": 4}}, "shortest_and_longest_bonds_ang": {"In–P": [2.47, 2.72], "P–P": [2.23, 2.23]}, "least_and_greatest_bond_angle_deg": [92, 129]}, "at_the_core": {"ang_from_the_core's_middle": 3.3, "side": "the extra half-plane's (compressed)", "clean_site's_Voronoi_volume_percent_over_the_crystal's": -10.0, "clean_site's_neighbours": {"In": 4}, "electron's_potential_energy_at_the_clean_site_over_the_far_atoms'_eV": 0.24, "nearest_atoms": "4 In at 2.15–2.16 Å", "ang_off_its_site": 0.09, "host_atoms_that_moved_over_0.3_bonds": 0, "Lowdin_charge_e": -0.89, "moment_added_to_the_cell_muB": 0.0, "charge_correction_eV": 0.05, "atoms": ["C 0.00 0.00 0.00", "In -1.63 -1.40 0.00", "In 1.63 -1.39 0.00", "In 0.00 1.22 1.78", "In 0.00 1.22 -1.78", "P -1.11 -2.95 -2.06", "P 1.12 -2.95 -2.05", "P -1.11 -2.95 2.06", "P 1.12 -2.95 2.06", "P -3.86 -0.29 0.00", "P 3.86 -0.29 0.00", "P 2.03 2.69 -2.06", "P -2.03 2.69 -2.05", "P -2.03 2.69 2.06", "P 2.03 2.69 2.06", "P 0.00 0.13 -4.08", "P 0.00 0.13 4.08"]}, "in_the_perfect_crystal": {"nearest_atoms": "4 In at 2.22 Å", "ang_off_its_site": 0.0, "host_atoms_that_moved_over_0.3_bonds": 0, "Lowdin_charge_e": -0.84, "moment_added_to_the_cell_muB": 0.0, "charge_correction_eV": 0.05, "atoms": ["C 0.00 0.00 0.00", "In 2.09 0.74 0.00", "In 0.00 -2.22 0.00", "In -1.04 0.74 -1.82", "In -1.05 0.74 1.82", "P 1.18 -3.35 2.04", "P -2.35 -3.35 0.00", "P -3.54 0.01 -2.06", "P 1.18 -3.35 -2.04", "P -3.54 0.01 2.06", "P 3.55 0.01 2.04", "P 2.38 3.33 0.00", "P -1.19 3.33 2.06", "P 3.55 0.01 -2.04", "P -1.19 3.33 -2.06", "P -0.02 0.01 4.10", "P -0.02 0.01 -4.11"]}}, "notes_on_the_results": {"doubts": ["So whatever happens over about 5 Å from a core may owe more to the cell than to a lone dislocation."]}, "run_times": ["r²SCAN relaxation of the host alone in the dipole's cell, with a search for lower electronic states, in our DFT code (560 atoms): 52 s on one H200.", "a search of a defect's sites and shapes, with the learned potential PET-MAD, 2 runs (560 to 576 atoms): 155 to 222 s each on 16 vCPUs (AMD EPYC).", "r²SCAN relaxation of the defect in the dipole's cell, with a search for lower electronic states, in our DFT code, 13 runs (560 atoms): 48 to 424 s each on one H100.", "relaxations with a learned potential, and not DFT, 6 runs (560 to 576 atoms): 2 to 7 s each on one shared H100.", "HSE06 single point of the defect in the dipole's cell, with a search for lower electronic states, in our DFT code, 2 runs (560 atoms): 116 to 121 s each on one H100.", "HSE06 single point of the host alone in the dipole's cell, with a search for lower electronic states, in our DFT code (560 atoms): 99 s on one H200.", "r²SCAN relaxation of carriers that the clean core traps, in the dipole's cell, with a search for lower electronic states, in our DFT code, 2 runs (560 atoms): 76 to 107 s each on one H200.", "dielectric-dependent r²SCAN hybrid single point of the defect in the dipole's cell, with a search for lower electronic states, in our DFT code (560 atoms): 144 s on one H100.", "dielectric-dependent r²SCAN hybrid single point of the host alone in the dipole's cell, with a search for lower electronic states, in our DFT code (560 atoms): 132 s on one H200.", "r²SCAN relaxation of the host alone in the perfect supercell, with a search for lower electronic states, in our DFT code (576 atoms): 46 s on one H100.", "r²SCAN relaxation of the defect in the perfect supercell, with a search for lower electronic states, in our DFT code, 3 runs (576 atoms): 51 to 104 s each on one H100.", "HSE06 single point of the defect in the perfect supercell, with a search for lower electronic states, in our DFT code (576 atoms): 135 s on one H100.", "HSE06 single point of the host alone in the perfect supercell, with a search for lower electronic states, in our DFT code (576 atoms): 111 s on one H200.", "dielectric-dependent r²SCAN hybrid single point of the defect in the perfect supercell, with a search for lower electronic states, in our DFT code (576 atoms): 164 s on one H100.", "dielectric-dependent r²SCAN hybrid single point of the host alone in the perfect supercell, with a search for lower electronic states, in our DFT code (576 atoms): 148 s on one H200."]}